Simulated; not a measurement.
{"formula": "MgHfPt2", "space_group": "Fm-3m", "property": "Bader charges", "method": {"name": "r²SCAN, with Bader's analysis of the density", "program": "our DFT code", "known_error": "In our tests on over 100 crystals, our DFT code's and VASP's mean charges of an element differed by 0.01 e in the median, and by about 0.3 e at most, in perchlorates, where our DFT code's match a calculation with all the electrons."}, "notes": ["A Bader charge is not an oxidation state: in a salt it's usually smaller, and in an alloy it also counts how the atoms share the space.", "Our own script averages the atoms' charges, and gives any maximum of the density on a bond between two like atoms of a non-metal or metalloid to those atoms.", "Electrons between the atoms, as in an electride, count as an atom's unless the density has a maximum there.", "The values leave out spin–orbit coupling."], "structure": {"cell": {"a": 6.479}, "sites": [["Mg", "4a", 0, 0, 0], ["Hf", "4b", 0.5, 0.5, 0.5], ["Pt", "8c", 0.25, 0.25, 0.25]], "relaxed_in": "r²SCAN", "starting_structure": "a calculated one from the Alexandria database"}, "values": {"mean_charges_e": {"Mg": 1.62, "Hf": 1.9, "Pt": -1.76}, "mean_basin_volumes_Å3": {"Mg": 5.3, "Hf": 12.5, "Pt": 25.1}}, "ground_state": {"method": "r²SCAN", "program": "our DFT code", "energy_above_hull_meV_per_atom": 14, "magnetic_order": "none"}, "run_times": {"this_property": ["Our DFT code, r²SCAN single point with Bader charges (4 atoms, 15×15×15 k-mesh): 10 s on 4 vCPUs (AMD EPYC)."]}}